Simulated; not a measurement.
{"formula": "HfFeGe2", "space_group": "P4/nmm", "property": "Bader charges", "method": {"name": "r²SCAN, with Bader's analysis of the density", "program": "our DFT code", "known_error": "In our tests on over 100 crystals, our DFT code's and VASP's mean charges of an element differed by 0.01 e in the median, and by about 0.3 e at most, in perchlorates, where our DFT code's match a calculation with all the electrons."}, "notes": ["Sites are numbered by element in the order of the structure's list, and are given only where an element's atoms differ by 0.05 e or more.", "A Bader charge is not an oxidation state: in a salt it's usually smaller, and in an alloy it also counts how the atoms share the space.", "Our own script averages the atoms' charges, and gives any maximum of the density on a bond between two like atoms of a non-metal or metalloid to those atoms.", "Electrons between the atoms, as in an electride, count as an atom's unless the density has a maximum there.", "The values leave out spin–orbit coupling.", "The remaining notes are on the crystal's structure and ground state.", "r²SCAN puts the magnetic metals Cr, Fe and Co too low in energy beside many of their compounds, so one that has been made can seem unstable, most of all where that element is among its competing phases.", "r²SCAN can give a metal moments that are too large, or that the real one lacks, and can choose the wrong order."], "values": {"mean_charges_e": {"Hf": 1.55, "Fe": 0.16, "Ge": -0.85}, "charges_of_unlike_sites_e": {"Ge1": -0.59, "Ge2": -1.12}, "mean_basin_volumes_Å3": {"Hf": 14.0, "Fe": 12.6, "Ge": 19.2}}, "structure": {"origin_choice": 2, "cell": {"a": 3.714, "c": 9.435}, "sites": [["Hf", "2c", 0.25, 0.25, 0.2697], ["Fe", "2a", 0.75, 0.25, 0], ["Ge", "2b", 0.75, 0.25, 0.5], ["Ge", "2c", 0.25, 0.25, 0.8225]], "relaxed_in": "r²SCAN", "starting_structure": "a calculated one from the Alexandria database"}, "ground_state": {"method": "r²SCAN", "program": "our DFT code", "energy_above_hull_meV_per_atom": 4, "magnetic_order": "antiferromagnetic"}, "run_times": {"this_property": ["Our DFT code, r²SCAN single point with Bader charges (16 atoms, 392 k-points, spin-polarised): 37 s on 16 vCPUs (AMD EPYC)."]}}